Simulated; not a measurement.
{"formula": "Sc3AlO", "space_group": "Cmcm", "property": "plasma frequency and Fermi velocity", "method": {"name": "r²SCAN", "program": "The DFT code and BoltzTraP2 26.3.1", "known_error": "In our tests on 28 metals, its plasma frequencies missed the measured ones by 13% in the median and were mostly too high, most of all in the magnets Fe and FeSn, at 1.7 and 2.6 times the measured."}, "notes": ["BoltzTraP2 interpolated the bands from 551 irreducible k-points. The sums over the Fermi surface are at 300 K, without spin–orbit coupling. The plasma frequency is Drude's, unscreened. All electrons are taken to have one mean free path λ, which isn't calculated. Correlations that make electrons heavier are left out."], "values": {"plasma_frequency_eV": 3.3, "rms_fermi_velocity_1e5_m_per_s": 3.35, "resistivity_times_mean_free_path_1e-16_ohm_m2": 16.4, "lowest_plasma_frequency_eV": 1.54, "highest_plasma_frequency_eV": 4.9, "resistivity_times_mean_free_path_along_best_axis_1e-16_ohm_m2": 8.09, "resistivity_times_mean_free_path_along_worst_axis_1e-16_ohm_m2": 56.8}, "structure": {"cell": {"a": 3.318, "b": 11.557, "c": 8.924}, "sites": [["Sc", "4c", 0, 0.0379, 0.25], ["Sc", "8f", 0, 0.3741, 0.0391], ["Al", "4c", 0, 0.7455, 0.25], ["O", "4a", 0, 0, 0]], "relaxed_in": "r²SCAN", "starting_structure": "a calculated one from the Alexandria database"}, "ground_state": {"method": "r²SCAN", "program": "dft", "energy_above_hull_meV_per_atom": 39, "magnetic_order": "none"}, "notes_on_the_results": {"notes": ["The plasma frequency is 4.90 eV along a, 2.50 along c and 1.54 along b, with a root mean square of 3.30. On their own k-mesh, these sums have 0.63 states per eV and atom at the Fermi level.", "The resistivity times λ is 8.09 × 10⁻¹⁶ Ω m² along a, 23.8 along c and 56.8 along b, with a harmonic mean of 16.4.", "The remaining notes are on the crystal's structure and ground state.", "The crystal lies 39 meV per atom above another structure of this formula, one from OQMD in space group Pm-3m."]}, "run_times": {"this_property": ["r²SCAN single point with band energies, 5 runs (10 atoms, 288 k-points): from 8 s (bands at 88 k-points) to 23 s (bands at 551 k-points) on 16 vCPUs (AMD EPYC), summing to 69 s.", "BoltzTraP2, band interpolation and Boltzmann transport, 3 runs (10 atoms, 7 bands): from 3 s (88 irreducible k-points) to 5 s (551 irreducible k-points) on 4 vCPUs (Intel Xeon), summing to 12 s.", "Together these used 19 vCPU-minutes."]}}